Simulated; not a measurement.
{"formula": "V5Mn4Ru", "space_group": "P4/mmm", "property": "orbital make-up of the electronic states", "method": {"name": "r²SCAN, with Löwdin's projections of the states", "program": "our DFT code", "known_error": "In our tests on 61 crystals, our DFT code and VASP agreed within 0.05 eV on a centre and 1 point on a share nine times in ten, but another choice of orbitals often changes a share by 10 to 60% of itself, and typically moves a centre by 0.1 eV, or by 0.3 for an early metal's d and 0.7 for a metal's p."}, "notes": ["Our DFT code projects the states on free atoms' orbitals, made orthogonal by Löwdin's method, and our own script averages over energy, so counts and shares are approximate.", "A shell's centre is the mean energy of the middle 80% of its filled states, over all its element's atoms, and its marks are the means around their 10% and 90% points. Its count includes its share of the bonds, so a formally empty shell has one too.", "Energies are from the Fermi level, and states are counted down to −12 eV, or −17 for V 3d. A shell may have gaps between its marks, so its centre is a mean and needn't be a level. Weight in a distant band can pull a mark far out, and the centre too.", "Densities of states are of both spins, and are converged to about 5%, except beside narrow peaks and in dips. Those at the Fermi level are averaged over about 0.1 eV, so beside a steep edge they take in its tail.", "The rest of the states lies in shells that aren't named, such as most elements' outer s, or in no orbital, as between the atoms. Most metals' empty p shells aren't projected on, so their neighbours' counts and shares take in part of that weight.", "The remaining notes are on the crystal's structure and ground state.", "r²SCAN can give a metal moments that are too large, or that the real one lacks, and can choose the wrong order.", "r²SCAN's large moments on V made several metals' volumes over 5% too large in our tests."], "structure": {"cell": {"a": 2.983, "c": 14.943}, "sites": [["V", "1a", 0, 0, 0], ["V", "2g", 0, 0, 0.1994], ["V", "2g", 0, 0, 0.3979], ["Mn", "2h", 0.5, 0.5, 0.0994], ["Mn", "2h", 0.5, 0.5, 0.2978], ["Ru", "1d", 0.5, 0.5, 0.5]], "relaxed_in": "r²SCAN", "starting_structure": "a calculated one from the Open Quantum Materials Database"}, "values": {"filled_shells": {"V 3d": {"electrons_per_atom": 3.9, "centre_eV": -2.12, "lower_mark_eV": -4.0, "upper_mark_eV": -0.6}, "Mn 3d": {"electrons_per_atom": 5.8, "centre_eV": -2.56, "lower_mark_eV": -3.8, "upper_mark_eV": -1.2}, "Ru 4d": {"electrons_per_atom": 7.3, "centre_eV": -3.42, "lower_mark_eV": -4.9, "upper_mark_eV": -1.7}}, "states_at_the_fermi_level_per_eV_per_atom": 0.63, "mean_states_per_eV_per_atom_in_ranges_from_the_fermi_level": {"−1.5 to 0 eV": 0.87, "−0.3 to 0 eV": 0.59, "0 to 0.3 eV": 0.61, "0 to 1.5 eV": 0.98}, "shares_at_the_fermi_level_percent": {"V 3d": 54, "Mn 3d": 21, "Ru 4d": 9, "the rest": 16}, "states_at_the_fermi_level_per_eV_per_atom_of_its_element": {"V 3d": 0.69, "Mn 3d": 0.34, "Ru 4d": 0.54}}, "ground_state": {"method": "r²SCAN", "program": "our DFT code", "energy_above_hull_meV_per_atom": 9, "magnetic_order": "ferrimagnetic"}, "notes_on_the_results": {"notes": ["Within 1.5 eV of the Fermi level the density of states, per eV and atom and averaged over about 0.1 eV, is highest (1.89) at the upper end of that range. Within 1.5 eV of the Fermi level it is lowest (0.47) at −0.45 eV."]}, "run_times": {"this_property": ["Our DFT code, r²SCAN single point with density of states (10 atoms, 432 k-points, 2,420-point k-mesh for the density of states, spin-polarised): 55 s on 16 vCPUs (AMD EPYC)."]}}